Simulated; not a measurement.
{"formula": "C11H9ClN2O2", "space_group": "P-1", "property": "Bader charges", "method": {"name": "r²SCAN+rVV10, with Bader's analysis of the density", "program": "our DFT code", "known_error": "In our tests on over 100 crystals, our DFT code's and VASP's mean charges of an element differed by 0.01 e in the median, and by about 0.3 e at most, in perchlorates, where our DFT code's match a calculation with all the electrons."}, "notes": ["Sites are numbered by element in the order of the structure's list, and are given only where an element's atoms differ by 0.05 e or more.", "A Bader charge is not an oxidation state: in a salt it's usually smaller, and in an alloy it also counts how the atoms share the space.", "Our own script averages the atoms' charges, and gives any maximum of the density on a bond between two like atoms of a non-metal or metalloid to those atoms.", "The remaining notes are on the crystal's structure and ground state.", "In a crystal of molecules, the gap in r²SCAN+rVV10 was typically 35 to 45% narrower than by G₀W₀ in our tests."], "values": {"mean_charges_e": {"C": 0.33, "H": 0.19, "O": -1.22, "N": -1.32, "Cl": -0.27}, "charges_of_unlike_sites_e": {"C1": 0.38, "C2": 0.71, "C3": 0.12, "C4": -0.02, "C5": 1.49, "C6": 0.03, "C7": 0.02, "C8": 0.02, "C9": 0.0, "C10": 0.91, "C11": -0.02, "H1": 0.07, "H2": 0.09, "H3": 0.49, "H4": 0.05, "H5": 0.06, "H6": 0.11, "H7": 0.65, "H8": 0.12, "H9": 0.05}, "mean_basin_volumes_Å3": {"C": 9.5, "H": 5.5, "O": 15.9, "N": 16.3, "Cl": 31.5}}, "structure": {"cell": {"a": 5.237, "b": 9.996, "c": 10.848, "alpha": 102.78, "beta": 104.35, "gamma": 105.02}, "sites": [["C", "2i", 0.0335, 0.0594, 0.2914], ["C", "2i", 0.0537, 0.4497, 0.6671], ["C", "2i", 0.0557, 0.692, 0.4183], ["C", "2i", 0.0586, 0.4932, 0.2278], ["C", "2i", 0.0674, 0.2645, 0.4783], ["C", "2i", 0.07, 0.1573, 0.8876], ["C", "2i", 0.1384, 0.0828, 0.7843], ["C", "2i", 0.1653, 0.9035, 0.0806], ["C", "2i", 0.2697, 0.1243, 0.2601], ["C", "2i", 0.2894, 0.7896, 0.4073], ["C", "2i", 0.3312, 0.0453, 0.1556], ["H", "2i", 0.1127, 0.5633, 0.8661], ["H", "2i", 0.1517, 0.4137, 0.2559], ["H", "2i", 0.2149, 0.9409, 0.5897], ["H", "2i", 0.2155, 0.5784, 0.2134], ["H", "2i", 0.2136, 0.8425, -0.001], ["H", "2i", 0.3222, 0.1336, 0.7614], ["H", "2i", 0.3168, 0.4896, 0.5794], ["H", "2i", 0.4044, 0.2337, 0.3164], ["H", "2i", 0.5155, 0.0966, 0.1327], ["O", "2i", 0.2708, 0.3556, 0.4686], ["O", "2i", 0.2674, 0.5442, 0.6573], ["N", "2i", 0.0485, 0.8738, 0.6041], ["N", "2i", 0.4834, 0.8723, 0.4011], ["Cl", "2i", 0.2932, 0.3328, 0.981]], "relaxed_in": "r²SCAN+rVV10", "starting_structure": "a measured one from the Crystallography Open Database"}, "ground_state": {"method": "r²SCAN+rVV10", "program": "our DFT code", "energy_above_hull_meV_per_atom": 276, "magnetic_order": "none"}, "notes_on_the_results": {"notes": ["The remaining notes are on the crystal's structure and ground state.", "Its volume ends 6% smaller than in the measured structure from which it began. The calculation leaves out thermal and zero-point expansion."]}, "run_times": {"this_property": ["Our DFT code, r²SCAN+rVV10 single point with Bader charges (50 atoms, 96 k-points): 36 s on 16 vCPUs (AMD EPYC)."]}}